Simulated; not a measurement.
{"formula": "NaPb2MnF11", "space_group": "C2/m", "property": "effective masses", "method": {"name": "r²SCAN+U without spin–orbit coupling or phonons, as the bare bands' conductivity masses, averaged over each edge's carriers at 300 K", "program": "The DFT code and BoltzTraP2 26.3.1"}, "notes": ["A carrier's mass is the harmonic mean over directions.", "The distance to the next band is the least at one k-point, among the states within 0.1 eV of the edge.", "Spin–orbit coupling on its heavy atoms can change the masses markedly.", "The moments are held in their order, which a real crystal may have lost at 300 K. Another order, even of nearly the same energy, can halve or double a heavy mass.", "Values are capped at 50 mₑ. A heavier mass is only rough, and the interpolation's noise can make it far too light.", "These masses can depend strongly on the U, and with the same U two codes differed by a quarter in one of our tests. Real carriers in such a crystal may hop as small polarons, which are left out.", "The remaining notes are on the crystal's structure and ground state.", "In our tests on five chlorides and bromides, the gap in r²SCAN with a U was up to 1.5 eV too narrow. We have tested no fluoride, whose gap may be several eV too narrow.", "r²SCAN+U can choose the wrong magnetic order, or give one to a crystal that really has none."], "caution": "Some of these results are doubtful; see the notes after them.", "structure": {"cell": {"a": 9.324, "b": 6.843, "c": 8.013, "beta": 116.55}, "sites": [["Na", "2a", 0, 0, 0], ["Pb", "4i", 0.4958, 0, 0.7665], ["Mn", "2c", 0, 0, 0.5], ["F", "2d", 0, 0.5, 0.5], ["F", "4g", 0, 0.3233, 0], ["F", "4i", 0.2477, 0, 0.6488], ["F", "4i", 0.2622, 0, 0.1045], ["F", "8j", 0.0154, 0.1988, 0.31]], "relaxed_in": "r²SCAN+U (U = 1.7 eV on Mn)", "starting_structure": "a calculated one from the Open Quantum Materials Database"}, "values": {"electron_mass_mₑ": 0.67, "electron_masses_by_direction_mₑ": {"along c": 0.55, "along b": 0.65, "normal to the bc plane": 0.9}, "electron_density_of_states_mass_mₑ": 0.67, "effective_density_of_conduction_states_at_300_K_per_cm3": 1.4e+19, "distance_to_the_next_conduction_band_of_its_spin_eV": 0.91, "hole_mass_mₑ": 4.4, "hole_masses_by_direction_mₑ": {"along c": 1.5, "along b": "over 50", "normal to the bc plane": "over 50"}, "hole_density_of_states_mass_mₑ": 9.2, "effective_density_of_valence_states_at_300_K_per_cm3": 7e+20, "distance_to_the_next_valence_band_of_its_spin_eV": 0.07}, "ground_state": {"method": "r²SCAN+U", "program": "dft", "energy_above_hull_meV_per_atom": 82, "magnetic_order": "antiferromagnetic"}, "notes_on_the_results": {"notes": ["Holes: 1.50 mₑ along c, 76 along b and 630 normal to the bc plane, with a harmonic mean of 4.42. Their density-of-states mass, with all bands and valleys, is 9.23 mₑ. At the edge's own wavevector, the next band of its spin lies 0.33 eV lower. Among the states within 0.1 eV of the edge, that vertical distance falls to about 0.07 eV.", "The gap of these bands, 0.64 eV, is well under HSE06's, 1.44, but HSE06 can overstate the gaps of such compounds, so either may be the nearer.", "The magnetic cell is twice as large as the crystal's primitive cell. That folds the bands, so the next band can be the same one, brought from another wavevector.", "The remaining notes are on the crystal's structure and ground state.", "The crystal's relaxation moved far from the starting structure."], "on_the_method": {"known_error": "We have no test on magnets or on bands as narrow as its holes', whose masses depend strongly on the functional and the U, and whose real carriers often hop as small polarons."}}, "run_times": {"this_property": ["r²SCAN+U single point with band energies, 5 runs (30 atoms, 100 k-points, spin-polarised): from 46 s (bands at 39 k-points) to 2.0 min (bands at 320 k-points) on 16 vCPUs (Intel Xeon), summing to 7.9 min.", "BoltzTraP2, band interpolation and Boltzmann transport (30 atoms, 6 bands, 526 irreducible k-points): 4 s on 4 vCPUs (AMD EPYC).", "Together these used 2.1 vCPU-hours."]}}